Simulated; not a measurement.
{"formula": "BaZn4Ga2", "space_group": "Cmmm", "property": "optical response and colour of a metal", "method": {"name": "r²SCAN", "program": "dft", "known_error": "In our tests on 21 metals, its reflectance near 633 nm missed the measured one by 4 percentage points in the median, but by 19 to 28 in copper, TiN and AuAl₂, and in an earlier test by 38 in VN."}, "notes": ["The spectrum is that of independent particles, without local fields or spin–orbit coupling. The free electrons' damping isn't calculated, but taken as 0.1 eV. The transitions between bands are smeared by 0.1 eV, and their lifetimes, which would smooth peaks and dips, are left out.", "A reflectance is a flat surface's at normal incidence, and the colour is that of its mirror reflection in daylight. They and ε are means over polarisations. The film is free-standing and has that mean ε, and the sunlight is AM1.5G. The sphere is far smaller than the wavelength, and a value for a range is a mean over photon energy. The dip is the lowest clear local minimum from 390 to 750 nm, and its place is only rough.", "The lowest plasmon is taken as the first energy at which ε₁ rises through zero with an ε₂ under 2, or under 5 if that zero is sharp. The strongest peak of energy loss can lie far higher. Over 8 eV ε₁ often grazes zero, so the plasmon can be many eV wide, and another zero could have counted. Its energy hasn't been tested against measurement."], "values": {"unscreened_plasma_energy_of_free_electrons_eV": 5.86, "least_unscreened_plasma_energy_over_polarisations_eV": 5.52, "polarisation_of_plasmon_and_onset": "none, as they are those of the mean ε", "lowest_plasmon_eV": 11.5, "interband_onset_eV": null, "reflectance_percent": {"450 nm": 69, "550 nm": 65, "633 nm": 63, "650 nm": 62}, "permittivity_at_633_nm": {"ε1": -1.7, "ε2": 33}, "dip_in_reflectance": {"wavelength_nm": 720, "reflectance_percent": 59}, "interband_ε2": {"0.5 eV": 39, "0.75 eV": 38, "1 eV": 33, "1.25 eV": 25, "1.5 eV": 25, "2 eV": 32, "3 eV": 13, "5 eV": 4.1}, "plasmonic_quality_−ε1/ε2_at_633_nm": 0.05, "colour_CIELAB": {"L*": 84, "a*": 1, "b*": -3, "C*": 3}, "sunlight_absorbed_by_an_opaque_piece_percent": 34, "daylight_through_a_10_nm_film_percent": 15, "width_of_hyperbolic_range_eV": 0.0, "absorption_of_a_small_sphere_in_water_um2_per_um3": {"400 to 700 nm": 11, "700 to 1350 nm": 5.0}, "mean_interband_ε2_from_800_to_2500_nm": 31}, "structure": {"cell": {"a": 4.369, "b": 14.429, "c": 4.366}, "sites": [["Ba", "2a", 0, 0, 0], ["Zn", "4i", 0, 0.3052, 0], ["Zn", "4j", 0, 0.1919, 0.5], ["Ga", "4j", 0, 0.4028, 0.5]], "relaxed_in": "r²SCAN", "starting_structure": "a calculated one from the Alexandria database"}, "ground_state": {"method": "r²SCAN", "program": "dft", "energy_above_hull_meV_per_atom": 92, "magnetic_order": "none"}, "notes_on_the_results": {"notes": ["The free electrons' plasma energy is 5.86 eV (6.0 along a, 5.5 along b and 6.0 along c). The mean ε₁ first rises through zero at 1.69 eV, but with an ε₂ of 25 that is too damped to count as a plasmon. The lowest zero that is sharp, or has little loss, is the plasmon at 11.50 eV.", "Up to 8 eV, the mean ε₂ of the transitions between bands has a local peak of 32 at 2.0 eV. It is already over 1 at 0.3 eV, the lowest energy that is looked at, so no onset is given. A clear window, in which it stays under 1 just above the plasmon, is looked for only where the plasmon lies under 5 eV.", "At 633 nm, by axis, ε is 0.58 + 36i along a, −10 + 23i along b and 4.5 + 39i along c. Depending on the polarisation, it reflects 63% along a, 65% along b and 62% along c, a contrast of 3 points.", "The absorption of a small sphere of it in water has no strong, clear peak between 0.5 and 5 eV, but rises to 89 μm² per μm³ by 5 eV. The sphere's plasmon needs ε₁ near −3.5 and a small ε₂.", "From 1.40 eV to 2.02 eV, ε₁ is negative for one polarisation and positive for another. But to count as hyperbolic it has to be larger in size than ε₂ in both, and no such range is 0.05 eV wide. Within that stretch it comes nearest at 1.73 eV, where ε is 3.1 + 27i along a, −11 + 26i along b and 11 + 25i along c."]}, "run_times": {"this_property": ["r²SCAN single point with independent-particle optics (7 atoms, 400 k-points, 100-point k-mesh for the optics, 90 bands, k·p interpolation between the k-points): 39 s on 4 vCPUs (AMD EPYC)."]}}